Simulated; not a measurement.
{"formula": "K2GeOS2", "space_group": "C2/m", "property": "band gap", "method": {"name": "HSE06, without phonons or spin–orbit coupling, but for the values that name the coupling", "program": "dft", "known_error": "In our tests on crystals other than halides to which it gave 4 to 6 eV, HSE06 missed 14 measured band gaps by 0.4 eV on average, nearly always too narrow, and 28 edges of absorption by as much, either way."}, "notes": ["Coordinates of k are in the reciprocal axes of the conventional cell."], "structure": {"cell": {"a": 13.364, "b": 6.323, "c": 9.184, "beta": 130.12}, "sites": [["K", "4i", 0.0669, 0, 0.3133], ["K", "4i", 0.3137, 0, 0.1985], ["Ge", "4i", 0.385, 0, 0.8252], ["O", "4g", 0, 0.2973, 0], ["S", "4i", 0.2024, 0, 0.7707], ["S", "4i", 0.3817, 0, 0.5887]], "relaxed_in": "r²SCAN+rVV10", "starting_structure": "a calculated one, made by putting other elements into a structure from the Materials Project or the Crystallography Open Database and relaxing it with the learned potential PET-OMat"}, "values": {"band_gap_eV": 4.13, "gap_type": "indirect", "valence_top_at": "zone-boundary point k = (0, 0, 0.5)", "conduction_bottom_at": "Γ", "least_direct_gap_eV": 4.26, "least_direct_gap_at": "Γ", "band_gap_with_spin_orbit_eV": 4.13}, "ground_state": {"method": "r²SCAN+rVV10", "program": "dft", "energy_above_hull_meV_per_atom": 18, "band_gap_eV": 3.4, "magnetic_order": "none"}, "notes_on_the_results": {"notes": ["Spin–orbit coupling doesn't change the gap in r²SCAN on this structure, and so is taken not to change HSE06's."]}, "run_times": {"this_property": ["HSE06 single point with band energies (12 atoms, 18 k-points, bands at 5 k-points): 13 s on 16 vCPUs (AMD EPYC).", "r²SCAN single point, 2 runs (12 atoms): 13 s (36 k-points) and 19 s (144 k-points) on 4 vCPUs (Intel Xeon).", "r²SCAN single point with band energies (12 atoms, 36 k-points, bands at 83 k-points): 10 s on 16 vCPUs (AMD EPYC).", "r²SCAN single point with band energies (12 atoms, 36 k-points, bands at 25 k-points): 10 s on 4 vCPUs (Intel Xeon).", "r²SCAN+SOC single point with band energies (12 atoms, 36 k-points, with a search for the band edges over many further k-points): 9 s on 16 vCPUs (AMD EPYC).", "Together these used 11 vCPU-minutes.", "Of these, the runs added for a study of the band edges with spin–orbit coupling (methods run: r²SCAN, r²SCAN+SOC) used 7.9 vCPU-minutes.", "A calculation may also rest on runs that weren't added for it."]}}